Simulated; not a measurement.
{"formula": "Fe21O23", "space_group": "P1", "property": "magnetic ground state among collinear orders", "method": {"name": "r²SCAN+U (U = 2.5 eV on Fe)", "program": "dft", "known_error": "On oxides and halides with a U in our tests, it told rightly whether a magnet has a net moment or is an antiferromagnet in 158 of 184, missed measured ordered moments by 0.3 μB on average, and gave an order to 10 of 11 that really have none. Its competing phases and elements may have used any of our builds. Put on one zero, their energies agreed within 0.13 meV per atom in nine of ten, but about one magnetic run in fifty ended in another state."}, "notes": ["The moments are spins alone, and a site's is that within a sphere whose radius is about 0.4 of its atom's shortest bond.", "A label such as Fe1 counts that element's sites, in the structure's order.", "In our tests on oxides, the gap in r²SCAN with a U missed measured ones by 0.5 eV on average, and was about as often too wide as too narrow."], "caution": "Some of these results are doubtful; see the notes after them.", "values": {"magnetic_order": "antiferromagnetic", "kind_of_order_is_decided_in_this_method": true, "net_moment_μB_per_formula_unit": 0.0, "site_moments_μB": {"Fe1": [3.37, -3.37], "Fe2": [3.43, -3.43], "Fe3": [3.44, -3.44], "Fe4": [3.92, -3.92], "Fe5": [3.41, -3.41], "Fe6": [3.93, -3.93], "Fe7": [3.91, -3.91], "Fe8": [3.42, -3.42], "Fe9": [3.39, -3.39], "Fe10": [3.42, -3.42], "Fe11": [3.4, -3.4], "Fe12": [3.43, -3.43], "Fe13": [3.38, -3.38], "Fe14": [3.36, -3.36], "Fe15": [3.39, -3.39], "Fe16": [3.4, -3.4], "Fe17": [3.41, -3.41], "Fe18": [3.94, -3.94], "Fe19": [3.39, -3.39], "Fe20": [3.38, -3.38], "Fe21": [3.38, -3.38], "O1": [0.14, -0.14], "O2": [0.09, -0.09], "O3": [0.19, -0.19], "O4": [0.08, -0.08], "O7": [0.13, -0.13], "O8": [0.11, -0.11], "O9": [0.09, -0.09], "O11": [0.06, -0.06], "O12": [0.09, -0.09], "O13": [0.13, -0.13], "O14": [0.09, -0.09], "O15": [0.06, -0.06], "O17": [0.14, -0.14], "O19": [0.05, -0.05], "O21": [0.11, -0.11], "O22": [0.03, -0.03], "O23": [0.11, -0.11]}, "list_of_orders": [{"order": "the ground state's order (spins opposed in none of the Fe11–Fe15 pairs at 2.88 Å, all of the Fe6–Fe9 pairs at 2.90 Å, all of the Fe16–Fe4 pairs at 2.92 Å, all of the Fe1–Fe3 pairs at 2.93 Å, all of the Fe1–Fe14 pairs at 4.15 Å, all of the Fe13–Fe9 pairs at 4.18 Å and all of the Fe11–Fe7 pairs at 4.18 Å)", "energy_meV_per_magnetic_atom": -42}, {"order": "spins opposed in all of the Fe11–Fe15 pairs at 2.88 Å, all of the Fe6–Fe9 pairs at 2.90 Å, all of the Fe16–Fe4 pairs at 2.92 Å, all of the Fe1–Fe3 pairs at 2.93 Å, all of the Fe1–Fe14 pairs at 4.15 Å, all of the Fe13–Fe9 pairs at 4.18 Å and all of the Fe11–Fe7 pairs at 4.18 Å", "energy_meV_per_magnetic_atom": -32}, {"order": "spins opposed in all of the Fe11–Fe15 pairs at 2.88 Å, all of the Fe6–Fe9 pairs at 2.90 Å, none of the Fe16–Fe4 pairs at 2.92 Å, all of the Fe1–Fe3 pairs at 2.93 Å, all of the Fe1–Fe14 pairs at 4.15 Å, all of the Fe13–Fe9 pairs at 4.18 Å and all of the Fe11–Fe7 pairs at 4.18 Å", "energy_meV_per_magnetic_atom": -31}, {"order": "parallel spins", "energy_meV_per_magnetic_atom": 0}]}, "structure": {"cell": {"a": 6.864, "b": 8.032, "c": 9.658, "alpha": 82.28, "beta": 73.12, "gamma": 64.49}, "sites": [["Fe", "1a", 0, 0, 0], ["Fe", "1a", 0.0155, 0.4384, 0.3542], ["Fe", "1a", 0.0649, 0.8788, 0.7088], ["Fe", "1a", 0.1023, 0.313, 0.0538], ["Fe", "1a", 0.1659, 0.7366, 0.4001], ["Fe", "1a", 0.2531, 0.614, 0.0988], ["Fe", "1a", 0.2871, 0.0572, 0.4436], ["Fe", "1a", 0.3349, 0.4763, 0.7893], ["Fe", "1a", 0.3858, 0.9031, 0.1414], ["Fe", "1a", 0.4134, 0.3567, 0.4825], ["Fe", "1a", 0.4573, 0.8024, 0.8232], ["Fe", "1a", 0.5124, 0.2205, 0.1805], ["Fe", "1a", 0.5509, 0.6487, 0.521], ["Fe", "1a", 0.5763, 0.0978, 0.8763], ["Fe", "1a", 0.6688, 0.9648, 0.578], ["Fe", "1a", 0.7313, 0.3953, 0.9245], ["Fe", "1a", 0.7691, 0.8174, 0.2716], ["Fe", "1a", 0.8183, 0.2624, 0.6243], ["Fe", "1a", 0.8396, 0.7085, 0.9725], ["Fe", "1a", 0.8886, 0.1375, 0.3132], ["Fe", "1a", 0.9445, 0.5591, 0.6688], ["O", "1a", 0.0172, 0.4527, 0.8796], ["O", "1a", 0.085, 0.8549, 0.2008], ["O", "1a", 0.1092, 0.2974, 0.5459], ["O", "1a", 0.1572, 0.7469, 0.9077], ["O", "1a", 0.2003, 0.1783, 0.2454], ["O", "1a", 0.2334, 0.6046, 0.6063], ["O", "1a", 0.2999, 0.0546, 0.9607], ["O", "1a", 0.3192, 0.4707, 0.289], ["O", "1a", 0.3741, 0.8965, 0.6298], ["O", "1a", 0.3991, 0.3654, 0.9892], ["O", "1a", 0.4297, 0.8124, 0.343], ["O", "1a", 0.5364, 0.2215, 0.6631], ["O", "1a", 0.5328, 0.6556, 0.0098], ["O", "1a", 0.5761, 0.0904, 0.3814], ["O", "1a", 0.6566, 0.5164, 0.7178], ["O", "1a", 0.6848, 0.9564, 0.0852], ["O", "1a", 0.7312, 0.3934, 0.4371], ["O", "1a", 0.775, 0.8331, 0.7667], ["O", "1a", 0.8426, 0.2391, 0.1129], ["O", "1a", 0.8566, 0.7159, 0.4622], ["O", "1a", 0.8591, 0.146, 0.8178], ["O", "1a", 0.9768, 0.5602, 0.1512], ["O", "1a", 0.9888, 0.02, 0.5041]], "relaxed_in": "r²SCAN+U (U = 2.5 eV on Fe)", "starting_structure": "a calculated one from the Materials Project"}, "ground_state": {"method": "r²SCAN+U", "program": "dft", "energy_above_hull_meV_per_atom": 42}, "notes_on_the_results": {"notes": ["By their coarse meshes of k-points, the list's energies can be several meV off.", "The lowest calculated mixture of competing phases rests on the fitted energy of Fe, with which that metal's compounds are usually off by 0.1 eV for each of its atoms, and seldom by over 0.3. Alloys and other metal-rich compounds of Fe are left out in r²SCAN+U, and one of them might lower the mixture.", "Spins are parallel out to 2.92 Å, and opposed in all of the Fe16–Fe4 pairs at 2.94 Å and in none of the Fe18–Fe3 pairs at 2.94 Å. The pairs that O bridges at over 140° are Fe–O–Fe at 4.16 to 4.44 Å (164 to 179°), all opposed.", "This is the lowest state found from 56 collinear starts. The list's distances and energies, per Fe, are from rougher runs with fewer k-points, on the structure relaxed from parallel spins. With the two compared states relaxed and with the full k-points, this state lies 45 meV per Fe below parallel spins. The list leaves out further states, from −23 up.", "The electrons with a U may settle in several states, and this is the lowest that a search found in this cell."]}}